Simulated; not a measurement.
{"material": "amorphous SiO₂/largely crystalline HfO₂ with an oxide layer of 50% Dy and 50% Gd", "family": "dipole layers between amorphous silica and largely crystalline hafnia", "design": {"dopant": "Dy", "codopant": "Gd", "share": 50}, "added_cations_1e14_per_cm2": {"Dy": 3.63, "Gd": 3.63}, "method": "Learned potentials made this structure. NEP89 quenched the two films, and PET-MAD relaxed them, and then, with every mass set to 25 u, melted the middle of the stack at 5000 K, held it at 3200 K for 4.5 ps, cooled it to 1400 K in 9 ps and then to 100 K, and relaxed it. r²SCAN in VASP at 420 eV (PAW, Γ point, dipole correction) then relaxed it for up to 12 steps, towards 0.12 eV/Å. Atoms tagged 0 stayed where the potentials put them, and those tagged 2 moved as one body. A threshold shift is the vacuum step of a blank, which is the same stack with a layer of HfO₂, less this stack's. The learned potential is poor for open 4f shells, so it melted Y in place of Dy, and only the DFT relaxation tells the two apart. There Dy is trivalent, with its 4f electrons held in the core, so their levels are left out of the gap. The learned potential is poor for open 4f shells, so it melted Y in place of Gd, and only the DFT relaxation tells the two apart. There Gd is trivalent, with its 4f electrons held in the core, so their levels are left out of the gap. Our DFT code has no PAW file of Eu, Gd or Yb with 4f in the core, so VASP calculated these cells. The undoped ones are our DFT code's.", "check_against_measurements": "This method missed its check: for six elements, differences between mean shifts were 0.32 V off, where 0.25 was allowed and predicting no change gives 0.44. That supports a large change's direction, and not its size. The other quantities are unchecked. Measured with Dy alone, in other stacks: about −0.25 V from a 1 nm cap, of which an unknown share reached the interface (Van Elshocht et al., Journal of Vacuum Science and Technology B 27, 209, 2009). Measured with Gd alone, in other stacks: about −0.35 V from a cap of unknown dose, though +0.11 V without the gate's silicon overlayer (Caraveo-Frescas et al., Applied Physics Letters, 2012).", "limits": "There is no silicon channel, gate metal or fixed charge, and the layer was put at the interface by hand. The potentials have no explicit long-range electrostatics. PET-MAD's energies favour large dipoles more than r²SCAN's do, so it probably exaggerates differences between layers. The slab's free faces can set its gap. The melt's height is fixed by an assumed volume for each oxide, which the added thickness mostly repeats.", "note": "This is one small glass. Its step scatters from glass to glass by 0.6 to 1.2 V, depending on the layer, so only the mean of many is a prediction. A state's shares are of its weight inside VASP's PAW spheres, and another division would give other shares.", "caution": "Some of these results are doubtful; see the notes after them.", "zero_of_the_shifts": "The blank only adds HfO₂ to HfO₂, which should shift nothing, yet its vacuum step lies 0.26 ± 0.05 V from that of the stack with no layer, for an unknown cause. So the zero of these shifts is unsure by about that much, and those from the blank were mostly more negative than the measured ones.", "threshold_shift_of_all_cells_V": {"mean": -0.397, "standard_error": 0.07, "cells": 128, "mean_from_the_stack_with_no_layer": -0.133}, "r2SCAN": {"vacuum_step_hafnia_less_silica_eV": -1.591, "slab_gap_eV": 3.842, "highest_filled_state_shares": {"Si": 0.01, "O": 0.9, "Hf": 0.01, "Gd": 0.07, "Dy": 0.02}, "lowest_empty_state_shares": {"Si": 0.0, "O": 0.15, "Hf": 0.84, "Gd": 0.0, "Dy": 0.01}, "threshold_shift_V": 0.117, "largest_force_left_eV_per_angstrom": 0.249, "dopants": {"Dy": {"effective_coordination_number": 5.58, "oxygen_bond_angstrom": 2.259, "share_of_its_oxygens_on_Si": 0.19, "share_of_its_oxygens_on_Hf": 0.86}, "Gd": {"effective_coordination_number": 5.49, "oxygen_bond_angstrom": 2.321, "share_of_its_oxygens_on_Si": 0.58, "share_of_its_oxygens_on_Hf": 0.53}}, "Si_O_Si_bridges": 41, "oxygens_on_one_Si": 14, "O_O_bonds": 0}, "structure_from_the_learned_potentials": {"cell_angstrom": [10.5, 10.5, 29.0], "elements": "Si Si O O O O O Si O O Si O O O Si O O O Si O O Si Si O O O O Si O O O O Si O Si O Si O Si O O O O O Si O Si Si Si O O Si Si O O O O O O Si O O O O O Si O Si Si O Si O O O O Hf O Hf Hf Hf O O O O O O Hf Hf Hf O O O Hf Hf Hf O O O O O Hf O O O O Hf Hf O O Hf O Hf O O O Hf Hf O O O Hf Hf O O Hf O Hf Hf O Hf O Hf O O O O O O O O O O O O O Gd O Dy O Dy Gd O O O O Gd O Dy O O O Gd Dy O", "tags": "00011101010000001100100100011011000111101101111110000000010110110001011022212212211211211212211211212222111122221212121212111122212211111111222211111111111111111111", "positions_angstrom": [[7.484, 8.54, 6.159], [7.099, 0.85, 6.148], [1.597, 6.34, 5.817], [5.238, 0.456, 12.272], [3.369, 2.152, 12.896], [0.196, 0.061, 13.439], [4.735, 9.194, 8.826], [1.427, 9.517, 13.385], [6.748, 2.186, 5.282], [9.743, 2.837, 11.438], [2.865, 2.581, 6.284], [6.34, 3.605, 7.392], [8.898, 7.745, 6.206], [1.711, 3.65, 5.848], [1.023, 4.974, 6.459], [5.766, 0.5, 7.048], [2.838, 4.646, 13.357], [8.37, 5.099, 15.711], [5.43, 6.338, 5.923], [4.28, 2.982, 5.644], [7.304, 2.35, 10.041], [6.027, 9.98, 8.298], [9.657, 0.68, 7.978], [10.469, 5.703, 14.264], [5.428, 6.012, 7.538], [2.886, 7.628, 7.774], [1.308, 4.886, 8.061], [3.366, 3.296, 14.015], [1.268, 6.465, 10.364], [9.919, 5.189, 6.267], [6.49, 0.083, 9.672], [1.194, 8.164, 12.4], [6.574, 5.019, 8.175], [10.076, 2.051, 8.772], [5.82, 3.424, 5.851], [1.671, 3.023, 10.074], [6.63, 10.194, 12.642], [4.844, 3.739, 14.606], [2.162, 7.549, 11.169], [6.456, 7.503, 5.493], [3.303, 1.064, 10.456], [10.014, 4.639, 9.736], [7.07, 8.876, 7.707], [3.358, 6.834, 11.921], [6.098, 3.38, 10.456], [6.488, 4.818, 9.748], [9.931, 5.55, 15.76], [3.672, 0.816, 12.044], [7.823, 0.785, 10.209], [3.097, 2.569, 7.884], [2.08, 8.963, 5.688], [1.762, 10.338, 6.518], [2.645, 7.499, 6.169], [8.332, 1.097, 7.168], [2.472, 10.2, 7.962], [7.482, 9.965, 5.348], [10.321, 6.966, 8.218], [2.524, 8.738, 10.151], [4.007, 6.961, 5.48], [0.5, 5.781, 9.146], [2.747, 10.173, 12.713], [2.395, 1.121, 5.764], [9.025, 0.001, 9.359], [4.538, 3.176, 9.988], [0.201, 0.15, 6.848], [9.241, 6.435, 7.096], [7.943, 5.784, 7.788], [10.498, 3.062, 10.039], [3.154, 8.936, 8.696], [1.662, 8.827, 14.846], [3.112, 2.453, 9.553], [5.884, 4.93, 5.195], [5.72, 4.008, 21.788], [5.723, 7.508, 21.782], [8.248, 0.514, 21.982], [6.478, 5.52, 18.613], [8.245, 7.513, 21.979], [4.464, 0.508, 23.366], [3.144, 0.54, 19.183], [9.714, 4.01, 23.378], [2.994, 7.505, 21.973], [4.068, 1.903, 17.767], [7.694, 5.662, 20.271], [0.473, 0.521, 21.784], [10.104, 5.687, 19.344], [2.225, 5.784, 20.072], [4.465, 4.006, 23.371], [8.341, 3.161, 16.287], [8.944, 7.525, 19.784], [5.754, 2.26, 23.745], [5.49, 3.719, 18.805], [0.47, 4.008, 21.794], [9.714, 7.511, 23.366], [4.471, 3.518, 16.609], [9.132, 3.958, 19.89], [3.314, 2.254, 23.8], [7.652, 9.217, 20.189], [6.157, 8.241, 16.083], [0.506, 9.263, 23.728], [7.76, 0.55, 18.133], [1.882, 9.259, 22.261], [0.472, 7.507, 21.784], [2.998, 0.511, 21.975], [3.315, 9.256, 23.786], [6.543, 8.602, 12.574], [8.962, 0.469, 19.718], [6.192, 1.829, 18.579], [4.836, 6.099, 19.586], [8.564, 5.766, 23.799], [9.717, 0.512, 23.369], [5.725, 0.518, 21.786], [1.878, 2.258, 22.274], [2.714, 2.828, 15.466], [5.754, 9.259, 23.733], [2.486, 2.177, 20.109], [7.13, 5.761, 22.271], [9.151, 0.562, 14.569], [8.246, 4.011, 21.991], [1.746, 7.651, 18.378], [3.316, 5.761, 23.797], [3.303, 7.547, 19.661], [7.133, 9.263, 22.27], [10.014, 2.231, 19.312], [9.791, 1.654, 16.249], [4.442, 7.112, 16.296], [5.194, 0.176, 19.104], [4.463, 7.506, 23.361], [1.878, 5.755, 22.273], [8.567, 9.262, 23.797], [1.287, 5.77, 17.955], [0.504, 5.763, 23.745], [7.13, 2.262, 22.276], [9.874, 9.212, 19.019], [2.624, 4.164, 17.88], [2.626, 9.351, 20.208], [4.375, 8.244, 18.075], [9.25, 9.354, 15.593], [1.744, 0.308, 17.761], [6.422, 2.554, 16.634], [8.377, 2.603, 14.339], [8.566, 2.261, 23.805], [5.754, 5.76, 23.738], [0.506, 2.258, 23.748], [2.994, 4.007, 21.988], [8.042, 4.028, 18.228], [5.122, 5.668, 12.829], [10.331, 6.809, 16.722], [7.493, 7.94, 14.409], [7.508, 2.192, 20.181], [0.546, 8.994, 16.905], [2.076, 6.56, 14.05], [4.347, 6.96, 14.374], [6.251, 3.737, 12.018], [7.236, 5.98, 13.322], [7.268, 10.412, 14.149], [1.269, 2.381, 17.124], [0.094, 4.311, 16.694], [3.65, 4.093, 19.854], [5.361, 5.432, 16.837], [7.867, 0.398, 11.778], [7.637, 7.256, 18.318], [8.366, 4.111, 12.786], [6.467, 9.13, 18.077], [2.541, 6.302, 16.278]]}, "structure_after_r2SCAN": {"cell_angstrom": [10.5, 10.5, 29.0], "elements": "Si Si O O O O O Si O O Si O O O Si O O O Si O O Si Si O O O O Si O O O O Si O Si O Si O Si O O O O O Si O Si Si Si O O Si Si O O O O O O Si O O O O O Si O Si Si O Si O O O O Hf O Hf Hf Hf O O O O O O Hf Hf Hf O O O Hf Hf Hf O O O O O Hf O O O O Hf Hf O O Hf O Hf O O O Hf Hf O O O Hf Hf O O Hf O Hf Hf O Hf O Hf O O O O O O O O O O O O O Gd O Dy O Dy Gd O O O O Gd O Dy O O O Gd Dy O", "tags": "00011101010000001100100100011011000111101101111110000000010110110001011022212212211211211212211211212222111122221212121212111122212211111111222211111111111111111111", "positions_angstrom": [[7.484, 8.54, 6.159], [7.099, 0.85, 6.148], [1.597, 6.34, 5.817], [5.391, 0.046, 12.156], [3.714, 1.952, 12.665], [0.435, -0.229, 13.385], [4.735, 9.194, 8.826], [1.679, 9.245, 13.358], [6.748, 2.186, 5.282], [9.866, 2.68, 11.447], [2.865, 2.581, 6.284], [6.34, 3.605, 7.392], [8.898, 7.745, 6.206], [1.711, 3.65, 5.848], [1.023, 4.974, 6.459], [5.766, 0.5, 7.048], [3.75, 4.479, 13.276], [8.839, 4.437, 15.37], [5.43, 6.338, 5.923], [4.28, 2.982, 5.644], [7.413, 2.288, 10.136], [6.027, 9.98, 8.298], [9.657, 0.68, 7.978], [11.031, 5.081, 14.077], [5.428, 6.012, 7.538], [2.886, 7.628, 7.774], [1.308, 4.886, 8.061], [4.054, 3.005, 13.823], [1.328, 6.375, 10.33], [9.919, 5.189, 6.267], [6.522, 0.1, 9.643], [1.359, 7.924, 12.4], [6.574, 5.019, 8.175], [10.076, 2.051, 8.772], [5.82, 3.424, 5.851], [1.749, 2.905, 10.084], [6.774, 9.778, 12.516], [5.523, 2.944, 14.532], [2.253, 7.437, 11.095], [6.456, 7.503, 5.493], [3.433, 0.89, 10.334], [10.062, 4.567, 9.77], [7.07, 8.876, 7.707], [3.532, 6.742, 11.73], [6.168, 3.313, 10.468], [6.488, 4.785, 9.753], [10.385, 4.943, 15.524], [3.869, 0.556, 11.896], [7.892, 0.701, 10.214], [3.097, 2.569, 7.884], [2.08, 8.963, 5.688], [1.762, 10.338, 6.518], [2.645, 7.499, 6.169], [8.332, 1.097, 7.168], [2.472, 10.2, 7.962], [7.482, 9.965, 5.348], [10.321, 6.966, 8.218], [2.514, 8.699, 10.138], [4.007, 6.961, 5.48], [0.483, 5.746, 9.145], [2.931, 9.971, 12.644], [2.395, 1.121, 5.764], [9.076, -0.055, 9.332], [4.63, 3.055, 9.97], [0.201, 0.15, 6.848], [9.241, 6.435, 7.096], [7.943, 5.784, 7.788], [10.578, 2.993, 10.048], [3.154, 8.936, 8.696], [1.984, 8.533, 14.79], [3.19, 2.352, 9.538], [5.884, 4.93, 5.195], [6.173, 3.361, 21.625], [6.175, 6.862, 21.618], [8.7, -0.132, 21.819], [6.856, 4.902, 18.482], [8.697, 6.866, 21.816], [4.916, -0.139, 23.202], [3.5, -0.081, 18.985], [10.166, 3.364, 23.214], [3.446, 6.858, 21.809], [4.335, 1.324, 17.551], [8.092, 5.012, 20.123], [0.926, -0.126, 21.621], [10.492, 5.074, 19.178], [2.613, 5.168, 19.934], [4.918, 3.359, 23.208], [8.805, 2.585, 16.202], [9.353, 6.871, 19.635], [6.206, 1.613, 23.582], [5.877, 3.09, 18.633], [0.922, 3.362, 21.631], [10.166, 6.865, 23.203], [5.012, 2.892, 16.436], [9.527, 3.339, 19.745], [3.767, 1.607, 23.637], [8.066, 8.568, 20.064], [6.599, 7.661, 16.087], [0.958, 8.616, 23.565], [8.142, -0.104, 18.053], [2.334, 8.612, 22.098], [0.924, 6.86, 21.62], [3.45, -0.135, 21.812], [3.767, 8.609, 23.623], [6.669, 8.176, 12.378], [9.378, -0.172, 19.602], [6.617, 1.207, 18.48], [5.213, 5.497, 19.411], [9.016, 5.12, 23.636], [10.17, -0.134, 23.206], [6.177, -0.128, 21.623], [2.33, 1.612, 22.111], [3.226, 2.566, 15.221], [6.206, 8.613, 23.57], [2.898, 1.528, 19.965], [7.582, 5.114, 22.107], [9.368, 0.08, 14.489], [8.698, 3.365, 21.828], [2.075, 7.049, 18.239], [3.768, 5.114, 23.634], [3.647, 6.924, 19.491], [7.585, 8.616, 22.106], [10.365, 1.592, 19.24], [10.17, 1.075, 16.123], [4.869, 6.559, 16.163], [5.536, -0.387, 18.945], [4.915, 6.859, 23.197], [2.33, 5.109, 22.11], [9.019, 8.615, 23.634], [1.653, 5.184, 17.767], [0.957, 5.116, 23.582], [7.582, 1.616, 22.113], [10.253, 8.584, 18.891], [2.957, 3.608, 17.735], [3.021, 8.731, 20.048], [4.715, 7.654, 17.928], [9.531, 8.811, 15.421], [2.092, -0.3, 17.591], [6.896, 1.896, 16.577], [8.604, 2.0, 14.296], [9.018, 1.614, 23.641], [6.206, 5.113, 23.574], [0.958, 1.611, 23.585], [3.447, 3.361, 21.825], [8.456, 3.467, 18.073], [5.612, 5.977, 12.375], [10.719, 6.214, 16.502], [7.831, 7.626, 14.363], [7.905, 1.587, 20.038], [0.878, 8.435, 16.766], [2.506, 6.191, 13.892], [4.76, 6.79, 14.25], [6.348, 3.724, 12.006], [7.671, 5.793, 13.244], [7.466, 9.887, 14.02], [1.846, 1.81, 16.787], [0.481, 3.711, 16.515], [4.0, 3.46, 19.65], [5.784, 4.844, 16.68], [7.978, 0.095, 11.712], [8.029, 6.611, 18.206], [8.493, 3.764, 12.907], [6.834, 8.499, 18.052], [2.969, 5.801, 16.136]]}, "notes_on_the_results": {"known_limit": "Where our DFT code holds a lanthanide's 4f shell in the core, it uses pslibrary's PAW files with an added f projector. That projector was set by agreement with VASP, so a repeat in VASP isn't wholly independent. "}, "run_times": ["melt and quench of 2 cells with the learned potential PET-MAD, 64 runs (164 atoms): 2,118 to 5,476 s each on 4 vCPUs (AMD EPYC, Intel Xeon).", "r²SCAN relaxation in VASP, 128 runs (164 atoms): 1,031 to 5,583 s each on 16 vCPUs (AMD EPYC, Intel Xeon).", "HSE06 single point in VASP, 4 runs (164 atoms): 1,487 to 2,239 s each on 16 vCPUs (AMD EPYC)."]}